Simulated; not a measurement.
{"fragment": "BH2N(C(CH3)(NCH3))(CH3)", "formula": "BC4H11N2", "face": "Co(0001)", "about": "Part of a network of reactions for the thermal atomic layer deposition of Co on itself. The slab was cut from the crystal at rev-vdW-DF2's lattice (a = 2.478, c = 4.003 Å), and is 6.0 Å thick, with its lowest 50% of atoms held. It's a magnet in rev-vdW-DF2, with up to 1.7 μB on an atom, and the learned potentials that proposed its structures take no spin. In rev-vdW-DF2's tests of this slab with Cl, CO and an adatom, a finer k-mesh than the energies' moved an energy of adsorption by up to 0.02 eV (1.2%), a wider cell (where the site was the same) by 0.01 eV (0.7%), and more held layers by 0.02 eV (0.9%), where the percentages are of those energies' mean size. r²SCAN+rVV10 makes the clean slab a stronger magnet than rev-vdW-DF2 does (1.80 μB an atom against 1.67), and can stand apart on it: counted from CH₄ and H₂, it puts a C atom 0.67 eV higher, against at most 0.13 on the pure metals without spin.", "method": "Plane-wave PAW DFT. rev-vdW-DF2 made the structures and vibrations, from starts that learned potentials proposed, and r²SCAN+rVV10, optB88-vdW and RPBE are single points on those structures. optB88-vdW is close kin to rev-vdW-DF2, so their agreement shows little, and RPBE has no dispersion, so it binds large fragments too weakly. A star marks what is adsorbed. Each fragment is alone in its cell on a clean face, where a film that grows is crowded and rough. Energies are electronic, with no zero-point energy unless they say so. The slab is Co64, with its lowest 32 atoms held, in a cell of 0.85 nm² by 25 Å, with a dipole correction. Its k-mesh is 2×2 shifted for structures and 3×3 shifted for energies, which are extrapolated from a Gaussian smearing of 0.2 eV. Each energy had a search for lower electronic states. rev-vdW-DF2's also tested for a magnet, and the other methods have spin only where it found one. Free molecules and solids were relaxed in rev-vdW-DF2 too, in cells and meshes of their own, and each method has one cutoff for them and the slab. Atoms count as bonded within 1.22 times the sum of their covalent radii plus 0.1 Å, and hollows of different stacking aren't told apart. Wavenumbers are with the slab held still, so by the reduced mass the stretch of a bond to one of its atoms is too low, by up to about half where that atom is much the lighter.", "search": "The learned potential PET-MAD relaxed 112 starts, which were made by docking it at random sites. It then tried 96 changes to the lowest. Another learned potential relaxed 144 more starts. DFT relaxed 5 of the proposed structures.", "known_errors": ["Against 9 binding energies of H, O and small molecules on Ru, Rh and Ir, derived from measurements, the mean absolute error was 0.33 eV (29% of the mean size) in rev-vdW-DF2, 0.49 (43%) in r²SCAN+rVV10, 0.33 (29%) in optB88-vdW and 0.29 (25%) in RPBE. In rev-vdW-DF2, all of them were too strong. RPBE's error is mostly that of NH₃ and two alkanes, which it binds too weakly or not at all. In rev-vdW-DF2, 7 differences between them of over 0.2 eV (0.61 on average) were 25% off, and 100% had the right sign. So rev-vdW-DF2 missed our pass mark (0.2 eV and 25%, with differences under 50% off and 85% right in sign). Trends between faces are barely tested. No measured case had a halogen, a precursor or a large ligand, or was on Mo or a compound.", "A random 75 early fragments were searched again, about three times as hard and from another seed. In rev-vdW-DF2 that found a state over 0.1 eV lower (3% of a mean formation energy) in 6 of them, by at most 0.8 eV. The larger ones among them had had about 50 to 65 starts on PET-MAD, where later ones have 112."], "first_starts_that_became_something_else_on_PET-MAD": {"BHN(C(CH3)(NCH3))(CH3)* + H*": 19, "BN(C(CH3)(NCH3))(CH3)* + 2 H*": 11, "BH2N(C(CH2)(NCH3))(CH3)* + H*": 3, "BH2N(C(CH3)(NCH))(CH3)* + 2 H*": 1}, "adsorption_energy_eV": {"reaction": "BH2N(C(CH3)(NCH3))(CH3)(g) → BH2N(C(CH3)(NCH3))(CH3)*", "rev-vdW-DF2": -2.39, "r²SCAN+rVV10": -2.73, "optB88-vdW": -2.33, "RPBE": -0.54, "range": "2.19 eV, 110% of their mean size (0.40 eV without RPBE)", "signs": "agree"}, "formation_energy_eV": {"reaction": "BH3(g) + 2 NH3(g) + 4 CH4(g) → BH2N(C(CH3)(NCH3))(CH3)* + 7 H2(g)", "rev-vdW-DF2": 0.7, "r²SCAN+rVV10": 1.05, "optB88-vdW": 0.75, "RPBE": 3.51, "range": "2.81 eV, 187% of their mean size (0.35 eV without RPBE)", "signs": "agree"}, "desorption": {"about": "Whole, by detailed balance with an ideal gas, assuming that every collision sticks with no barrier, on 15 sites a nm². It may react sooner. The adsorbate's atoms vibrate harmonically on a rigid slab, with imaginary modes and those under 50 cm⁻¹ raised to that, which understates the entropy of what is loosely bound.", "°C": [200, 300, 400], "rev-vdW-DF2_zero_point_change_on_adsorbing_eV": 0.01, "free_energy_of_adsorption_at_10_Pa_eV": {"rev-vdW-DF2": [-0.88, -0.57, -0.25], "r²SCAN+rVV10": [-1.22, -0.9, -0.59], "optB88-vdW": [-0.83, -0.51, -0.2]}, "log10_rate_constant_per_s": {"rev-vdW-DF2": [-5.5, -1.1, 1.9], "r²SCAN+rVV10": [-9.1, -4.1, -0.6], "optB88-vdW": [-4.9, -0.6, 2.3], "range": [4.2, 3.5, 2.9]}, "unbound_at_this_structure_or_too_weakly_bound_for_a_rate_in": ["RPBE"]}, "in_rev-vdW-DF2": {"bonded": "B to 3 Co; H to 1 Co (×2); N to 1 Co (×2)", "bonds_to_the_slab_Å": {"B1–Co(s)": [2.05, 2.07, 2.14], "H2–Co(s)": [1.73], "H3–Co(s)": [1.71], "N4–Co(s)": [2.25], "N14–Co(s)": [2.02]}, "own_bonds_Å": {"B1–H2": 1.29, "B1–H3": 1.29, "B1–N4": 1.52, "N4–C5": 1.48, "N4–C9": 1.4, "C9–C10": 1.5, "C9–N14": 1.31, "N14–C15": 1.47}, "bader_charge_e": -0.38, "bader_charges_e": {"B1": 1.24, "N4": -1.33, "C5": 0.31, "C9": 0.98, "C10": 0.02, "N14": -1.11, "C15": 0.31}, "work_function_eV": {"clean": 5.21, "with_it": 3.33}, "d_band_centre_of_the_bonded_atoms_when_clean_eV": -1.39, "moment_of_the_cell_μB": {"clean": 106.89, "with_it": 105.77}, "largest_move_of_a_slab_atom_Å": 0.15, "wavenumbers_cm-1": "60 88 100 112 124 185 196 214 223 284 322 362 428 432 464 493 555 578 699 743 862 919 973 996 1016 1073 1081 1096 1100 1135 1166 1234 1301 1353 1370 1401 1402 1414 1424 1435 1444 1458 1550 1855 1914 2888 2916 2943 2952 2973 2983 3001 3008 3085", "poses_and_their_eV_above_it_on_the_structures_mesh": [["B to 3 Co; H to 1 Co (×2); N to 1 Co (×2)", 0.0], ["B to 3 Co; H to 1 Co (×2); N to 1 Co; C to 1 Co; N to 2 Co", 0.0], ["B to 3 Co; H to 1 Co (×2); N to 1 Co (×2)", 0.02], ["B to 3 Co; H to 1 Co; N to 1 Co; C to 1 Co; N to 2 Co", 0.08]], "structure_Å": "B1 0.00 0.00 1.54; H2 -0.02 -1.27 1.78; H3 -1.14 0.57 1.74; N4 1.12 0.68 2.29; C5 2.10 -0.19 2.97; H6 3.10 0.25 2.96; H7 2.15 -1.14 2.41; H8 1.79 -0.42 4.00; C9 0.93 1.96 2.83; C10 1.54 2.23 4.18; H11 1.12 1.59 4.96; H12 1.42 3.28 4.47; H13 2.62 2.02 4.13; N14 0.26 2.85 2.15; C15 -0.17 4.07 2.85; H16 -1.04 4.48 2.31; H17 -0.48 3.87 3.89; H18 0.62 4.84 2.84; Co(s) 0.08 -1.46 0.06; Co(s) -1.21 0.72 0.04; Co(s) 1.36 0.73 0.05; Co(s) 0.08 2.89 0.15"}, "run_times": ["a search for a fragment's poses with the learned potential PET-MAD (82 atoms): 565 s on 16 vCPUs (AMD EPYC).", "relaxations with a learned potential, and not DFT (82 atoms): 39 s on one shared H100.", "rev-vdW-DF2 relaxation of a slab, 6 runs (64 to 82 atoms): 82 to 627 s each on 16 vCPUs (AMD EPYC, Intel Xeon).", "rev-vdW-DF2 single point on a slab, with a search for lower electronic states, 4 runs (64 to 82 atoms): 125 to 600 s each on 16 vCPUs (AMD EPYC, Intel Xeon).", "r²SCAN+rVV10 single point on a slab, with a search for lower electronic states, 2 runs (64 to 82 atoms): 301 to 394 s each on 16 vCPUs (AMD EPYC).", "optB88-vdW single point on a slab, with a search for lower electronic states, 2 runs (64 to 82 atoms): 136 to 244 s each on 16 vCPUs (AMD EPYC).", "RPBE single point on a slab, with a search for lower electronic states, 2 runs (64 to 82 atoms): 103 to 197 s each on 16 vCPUs (AMD EPYC).", "rev-vdW-DF2 force constants of an adsorbate by finite differences in the DFT code, 3 runs (82 atoms): 597 to 1,730 s each on 16 vCPUs (AMD EPYC, Intel Xeon)."]}